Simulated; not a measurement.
{"formula": "LiB13C2", "space_group": "Imma", "property": "point defect", "of": {"defect": "C vacancy"}, "method": {"name": "HSE06 supercell at one k-point, with the atoms held where r²SCAN left them after a search in PBEsol, and corrected for its size", "program": "VASP 6.6.1, with our DFT code for the band gap and the permittivities, and pydefect 0.10.1 for the correction"}, "notes": ["Charges from +2 to −2 were calculated, in a supercell of 128 atoms whose images lie 9.8 Å apart. There, at one mean-value k-point, away from Γ, VASP relaxed 15 defect structures with PBEsol, and then, with r²SCAN, the best at each charge that the defect held. A relaxation stops, often at its first step in the second functional, once it is predicted to gain under 4 meV more in the first or 8 meV in the second, and that gain is counted. One that runs out of steps may have up to 50 meV left. The size correction (after Kumagai and Oba) uses a static permittivity of 9.3 to 19.3 by axis.", "The remaining notes are on the crystal's structure and ground state.", "The gap in r²SCAN is typically 20 to 30% too narrow, by our tests."], "caution": "Some of these results are doubtful; see the notes after them.", "structure": {"cell": {"a": 5.664, "b": 10.81, "c": 8.028}, "sites": [["Li", "4e", 0, 0.25, 0.1962], ["B", "4e", 0, 0.25, 0.8641], ["B", "8h", 0, 0.0738, 0.6772], ["B", "8h", 0, 0.1667, 0.4878], ["B", "16j", 0.1604, 0.0689, 0.3408], ["B", "16j", 0.2469, 0.0717, 0.9485], ["C", "8h", 0, 0.1193, 0.8704]], "relaxed_in": "r²SCAN", "starting_structure": "a calculated one from the Materials Project"}, "values": {"host_band_gap_eV": 3.39, "stable_charges": null, "transition_levels": [{"charges": "+2/+1", "above_valence_band_eV": 0.06, "below_conduction_band_eV": 3.33}, {"charges": "+1/0", "above_valence_band_eV": 0.39, "below_conduction_band_eV": 3.01}, {"charges": "0/-1", "above_valence_band_eV": 1.3, "below_conduction_band_eV": 2.09}, {"charges": "-1/-2", "above_valence_band_eV": 1.86, "below_conduction_band_eV": 1.53}]}, "ground_state": {"method": "r²SCAN", "program": "our DFT code", "energy_above_hull_meV_per_atom": 0, "magnetic_order": "none"}, "notes_on_the_results": {"notes": ["VASP then ran HSE06 on five of the defect's structures and on the perfect cell, with the atoms held. Those are the states that were stable in r²SCAN or might become so, and the hybrid hasn't tested any other charge. The valence-band top is the perfect cell's highest level, moved by r²SCAN's step from its k-point to the true top, and the gap of 3.4 eV is HSE06's by our DFT code.", "The study in r²SCAN has these doubts. A separate search, for the crystal's doping limits, found this defect lower, with a formation energy at the valence-band top of 8.45 eV at a charge of −3 and 10.88 eV at −4. So which charges are stable isn't settled, nor is any level or energy that this undercuts. The hybrid ran only on its structures, so a level beside a charge of −3 and −4 isn't settled here either.", "As the Fermi level rises through the gap, the defect's charge seems to go from +2 to +1, then 0, then −1, then −2. (+2/+1) lies 0.06 eV above the valence-band top and 3.33 eV below the conduction-band bottom. (+1/0) lies 0.39 eV above the valence-band top and 3.01 eV below the conduction-band bottom. (0/−1) lies 1.30 eV above the valence-band top and 2.09 eV below the conduction-band bottom. (−1/−2) lies 1.86 eV above the valence-band top and 1.53 eV below the conduction-band bottom.", "Counting from the valence-band top, the study from r²SCAN's energies, in the same gap, has (+2/+1) at 0.24 eV; (+1/0) at 0.63 eV; (0/−1) at 1.35 eV; (−1/−2) at 1.98 eV.", "At a charge of 0, its 4 nearest B (at first 1.41 to 1.63 Å away) move by up to 0.7 Å inwards. At a charge of −1, with one unpaired electron and 64% of the atoms' spin on three B, its 4 nearest B (at first 1.41 to 1.63 Å away) move by up to 0.8 Å inwards. At a charge of +1, with one unpaired electron and 53% of the atoms' spin on three B, its 4 nearest B (at first 1.41 to 1.63 Å away) move by up to 0.6 Å inwards. At a charge of −2, its 4 nearest B (at first 1.41 to 1.63 Å away) move by up to 0.9 Å inwards. At a charge of +2, its 4 nearest B (at first 1.41 to 1.63 Å away) move by up to 0.5 Å inwards.", "At a charge of +2, HSE06 leaves a force of 1.0 eV/Å, net of any in the perfect cell, on an atom, so that state might gain up to some tenths of an eV by relaxing.", "That near the valence-band top, and at so high a charge, (+2/+1) may not lie in the gap at all, given the error of the correction for the cell's size.", "HSE06 often makes so wide a gap too narrow, by a few tenths of an eV or, in the widest, by over 2 eV, so levels may lie further from one edge or both than is given, and one just inside the true gap may be missed."], "on_the_method": {"known_error": "This sort of defect wasn't checked systematically, but donors' levels deeper than 0.1 eV were 0.3 eV from measured ones on average, and anion vacancies' 0.5 eV."}}, "run_times": {"this_property": ["Our DFT code, r²SCAN single point (32 atoms, 45 k-points): 7 s on 4 vCPUs (Intel Xeon).", "Our DFT code, HSE06 single point with band energies (32 atoms, 45 k-points, bands at 4 k-points): 1.7 min on 16 vCPUs (AMD EPYC).", "Our DFT code, r²SCAN single point with band energies (32 atoms, 75 k-points, bands at 4 k-points): 9 s on 4 vCPUs (Intel Xeon).", "Our DFT code, r²SCAN DFPT Γ-point phonons, permittivity and Born charges with their ground state (32 atoms, 45 k-points, further k-points of its own for the field's response): 51 s on 16 vCPUs (AMD EPYC).", "Our DFT code, r²SCAN DFPT Γ-point phonons with their ground state (32 atoms, 160 k-points): 94 s on 16 vCPUs (AMD EPYC).", "pydefect, finite-size charge corrections, 20 runs: 2 to 5 s each on 4 vCPUs, summing to 64 s.", "Its runs, timed or not, include those on the perfect crystal, and the semilocal search for the defect's structures."]}}